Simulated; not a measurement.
{"formula": "NbPtCu4", "space_group": "F-43m", "property": "plasma frequency and Fermi velocity", "method": {"name": "r²SCAN", "program": "The DFT code and BoltzTraP2 26.3.1", "known_error": "In our tests on 28 metals, its plasma frequencies missed the measured ones by 13% in the median and were mostly too high, most of all in the magnets Fe and FeSn, at 1.7 and 2.6 times the measured."}, "notes": ["BoltzTraP2 interpolated the bands from 104 irreducible k-points. The sums over the Fermi surface are at 300 K, without spin–orbit coupling. The plasma frequency is Drude's, unscreened. All electrons are taken to have one mean free path λ, which isn't calculated. Correlations that make electrons heavier are left out."], "values": {"plasma_frequency_eV": 3.78, "rms_fermi_velocity_1e5_m_per_s": 3.29, "resistivity_times_mean_free_path_1e-16_ohm_m2": 11.7}, "structure": {"cell": {"a": 6.756}, "sites": [["Nb", "4a", 0, 0, 0], ["Pt", "4c", 0.25, 0.25, 0.25], ["Cu", "16e", 0.6248, 0.6248, 0.6248]], "relaxed_in": "r²SCAN", "starting_structure": "a calculated one from the Alexandria database"}, "ground_state": {"method": "r²SCAN", "program": "dft", "energy_above_hull_meV_per_atom": 45, "magnetic_order": "none"}, "notes_on_the_results": {"notes": ["On their own k-mesh, these sums have 0.65 states per eV and atom at the Fermi level."]}, "run_times": {"this_property": ["r²SCAN single point with band energies, 3 runs (6 atoms, 8×8×8 k-mesh): from 9 s (bands at 45 k-points) to 29 s (bands at 320 k-points) on 4 vCPUs (AMD EPYC), summing to 51 s.", "BoltzTraP2, band interpolation and Boltzmann transport, 2 runs (6 atoms, 3 bands): 3 s (45 irreducible k-points) and 4 s (104 irreducible k-points) on 4 vCPUs (AMD EPYC).", "Together these used 3.9 vCPU-minutes."]}}